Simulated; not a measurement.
{"formula": "TmCd2SbO6", "space_group": "R3", "property": "Bader charges", "method": {"name": "r²SCAN, with Bader's analysis of the density", "program": "our DFT code", "known_error": "In our tests on ten compounds of lanthanides with 4f in the core, our DFT code's charge on the lanthanide was 0.03 to 0.08 e higher than VASP's, and no other element's differed by more."}, "notes": ["A Bader charge is not an oxidation state: in a salt it's usually smaller, and in an alloy it also counts how the atoms share the space.", "Our own script averages the atoms' charges, and gives any maximum of the density on a bond between two like atoms of a non-metal or metalloid to those atoms.", "The values leave out spin–orbit coupling.", "The remaining notes are on the crystal's structure and ground state.", "Tm is calculated as trivalent, with its 4f electrons held in the core, so their moment and levels are left out. Its PAW file is pslibrary's, regenerated with an added f projector that was set by agreement with VASP.", "Tm's empty 4f level may really lie below the conduction band, and narrow the gap.", "The gap in r²SCAN is usually too narrow, unless a real 4f level lies inside it.", "The ground state's values with spin–orbit coupling are our DFT code's without it, plus the changes that VASP finds in r²SCAN, since our DFT code can't add it with our PAW files that hold 4f electrons in the core."], "structure": {"cell": {"a": 5.568, "c": 14.394}, "sites": [["Tm", "3a", 0, 0, 0], ["Cd", "3a", 0, 0, 0.2247], ["Cd", "3a", 0, 0, 0.7285], ["Sb", "3a", 0, 0, 0.5043], ["O", "9b", 0.0335, 0.6301, 0.2571], ["O", "9b", 0.0608, 0.3418, 0.0979]], "relaxed_in": "r²SCAN", "starting_structure": "a calculated one from the Alexandria database"}, "values": {"mean_charges_e": {"Tm": 2.23, "Cd": 1.3, "Sb": 3.07, "O": -1.32}, "mean_basin_volumes_Å3": {"Tm": 12.0, "Cd": 14.9, "Sb": 8.9, "O": 13.0}}, "ground_state": {"method": "r²SCAN", "program": "our DFT code", "energy_above_hull_meV_per_atom": 0, "magnetic_order_without_4f_moments": "none"}, "run_times": {"this_property": ["Our DFT code, r²SCAN single point with Bader charges (10 atoms, 7×7×7 k-mesh): 36 s on 4 vCPUs (Intel Xeon)."]}}